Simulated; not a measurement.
{"formula": "CdIn2GeN4", "space_group": "I-42m", "property": "band gap under pressure", "method": {"name": "r²SCAN, from cells of slightly less and more volume with the shape and atoms relaxed, at 0 K", "program": "dft", "known_error": "In our tests of r²SCAN on nine mostly stiff crystals without moments, the gap's dE/d ln V was on average 1.0 eV from the measured one and its dE/dP 7 meV per GPa, though a soft crystal's error per GPa can be many times that."}, "caution": "The crystal's structure or ground state is in some doubt; see the notes after the results.", "values": {"gap_slope_with_pressure_meV_per_GPa": 25.2, "gap_slope_with_log_volume_eV": -3.78, "least_direct_gap_slope_with_log_volume_eV": -3.78, "hydrostatic_bulk_modulus_GPa": 150}, "structure": {"cell": {"a": 4.97, "c": 9.271}, "sites": [["Cd", "2a", 0, 0, 0], ["In", "4d", 0, 0.5, 0.25], ["Ge", "2b", 0, 0, 0.5], ["N", "8i", 0.2158, 0.2158, 0.3821]], "relaxed_in": "r²SCAN", "starting_structure": "a calculated one from the Alexandria database"}, "ground_state": {"method": "r²SCAN", "program": "dft", "energy_above_hull_meV_per_atom": 13, "band_gap_eV": 0.45, "magnetic_order": "none"}, "notes_on_the_results": {"notes": ["With 2% less and more volume (steps of 0.02 in ln V), and the shape and atoms relaxed, the pressure changes by +3.13 and −2.87 GPa, which is a bulk modulus of 150 GPa. Each 1% of volume changes a by 0.28% and c by 0.43%.", "The r²SCAN gap changes by +75 meV when squeezed and by −76 meV when stretched, so dE/d ln V is −3.78 eV and dE/dP is 25.2 meV per GPa.", "The gap stays direct, so the least direct gap has nearly the same slope.", "The remaining notes are on the crystal's structure and ground state.", "In r²SCAN, a gap as narrow as this crystal's is often half the real one, or less."]}, "run_times": {"this_property": ["r²SCAN relaxation in a fixed cell, 7 runs (8 atoms, 400 k-points): from 13 s (1 step) to 33 s (3 steps) on 4 vCPUs (AMD EPYC), summing to 2.2 min.", "r²SCAN single point with band energies, 3 runs (8 atoms, 200 k-points): from 11 s (bands at 28 k-points) to 17 s (bands at 39 k-points) on 4 vCPUs (AMD EPYC), summing to 40 s.", "Together these used 12 vCPU-minutes."]}}